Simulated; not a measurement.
{"formula": "Ca2Ir2GaAl", "space_group": "Ibam", "property": "optical response and colour of a metal", "method": {"name": "r²SCAN", "program": "dft", "known_error": "In our tests on 21 metals, its reflectance near 633 nm missed the measured one by 4 percentage points in the median, but by 19 to 28 in copper, TiN and AuAl₂, and in an earlier test by 38 in VN."}, "notes": ["The spectrum is that of independent particles, without local fields or spin–orbit coupling. The free electrons' damping isn't calculated, but taken as 0.1 eV. The transitions between bands are smeared by 0.1 eV, and their lifetimes, which would smooth peaks and dips, are left out.", "A reflectance is a flat surface's at normal incidence, and the colour is that of its mirror reflection in daylight. They and ε are means over polarisations. The film is free-standing and has that mean ε, and the sunlight is AM1.5G. The sphere is far smaller than the wavelength, and a value for a range is a mean over photon energy. The dip is the lowest clear local minimum from 390 to 750 nm, and its place is only rough.", "The lowest plasmon is taken as the first energy at which ε₁ rises through zero with an ε₂ under 2, or under 5 if that zero is sharp. The strongest peak of energy loss can lie far higher. Over 8 eV ε₁ often grazes zero, so the plasmon can be many eV wide, and another zero could have counted. Its energy hasn't been tested against measurement."], "structure": {"cell": {"a": 5.893, "b": 13.974, "c": 5.908}, "sites": [["Ca", "8j", 0.2461, 0.1743, 0], ["Ir", "8j", 0.2437, 0.4002, 0], ["Ga", "4a", 0, 0, 0.25], ["Al", "4b", 0.5, 0, 0.25]], "relaxed_in": "r²SCAN", "starting_structure": "a calculated one from the Alexandria database"}, "values": {"unscreened_plasma_energy_of_free_electrons_eV": 3.34, "least_unscreened_plasma_energy_over_polarisations_eV": 1.87, "polarisation_of_plasmon_and_onset": "along a", "lowest_plasmon_eV": 13.3, "interband_onset_eV": null, "reflectance_percent": {"450 nm": 58, "550 nm": 57, "633 nm": 60, "650 nm": 60}, "permittivity_at_633_nm": {"ε1": 0.4, "ε2": 17}, "dip_in_reflectance": {"wavelength_nm": 500, "reflectance_percent": 54}, "interband_ε2": {"0.5 eV": 44, "0.75 eV": 34, "1 eV": 43, "1.25 eV": 33, "1.5 eV": 24, "2 eV": 17, "3 eV": 13, "5 eV": 4.8}, "colour_CIELAB": {"L*": 80, "a*": 3, "b*": 0, "C*": 3}, "sunlight_absorbed_by_an_opaque_piece_percent": 39, "daylight_through_a_10_nm_film_percent": 26, "width_of_hyperbolic_range_eV": 0.0, "absorption_of_a_small_sphere_in_water_um2_per_um3": {"400 to 700 nm": 17, "700 to 1350 nm": 4.3}, "mean_interband_ε2_from_800_to_2500_nm": 35}, "ground_state": {"method": "r²SCAN", "program": "dft", "energy_above_hull_meV_per_atom": 63, "magnetic_order": "none"}, "notes_on_the_results": {"notes": ["The free electrons' plasma energy is 3.34 eV (3.9 along a, 1.9 along b and 3.8 along c). The plasmon is given for light polarised along a, where the crystal conducts best. That polarisation's ε₁ first rises through zero at 4.45 eV, but with an ε₂ of 4.1 that is too damped to count as a plasmon. With such a loss a zero counts only if its width is under a fifth of its energy, and this one's width is 1.16 eV. The lowest zero that is sharp, or has little loss, is the plasmon at 13.30 eV.", "Up to 8 eV, the mean ε₂ of the transitions between bands has a local peak of 5.8 at 4.7 eV. For light polarised along a, the ε₂ of the transitions between bands is already over 1 at 0.3 eV, the lowest energy that is looked at, so no onset is given. A clear window, in which it stays under 1 just above the plasmon, is looked for only where the plasmon lies under 5 eV.", "At 633 nm, by axis, ε is −9.5 + 14i along a, 20 + 23i along b and −9.5 + 14i along c. Depending on the polarisation, it reflects 65% along a, 51% along b and 65% along c, a contrast of 13 points by the unrounded values.", "Between 0.5 and 5 eV, a small sphere of it in water absorbs with its most prominent peak at 4.04 eV, where its cross-section for each volume is 89 μm² per μm³ and ε is −2.0 + 3.8i for the polarisation that absorbs most. The sphere's plasmon needs ε₁ near −3.5 and a small ε₂.", "From 0.40 eV to 2.72 eV, ε₁ is negative for one polarisation and positive for another, and that is the widest of several such stretches. But to count as hyperbolic it has to be larger in size than ε₂ in both, and no such range is 0.05 eV wide. Within that stretch it comes nearest at 1.72 eV, where ε is −16 + 17i along a, 15 + 12i along b and −16 + 17i along c."]}, "run_times": {"this_property": ["r²SCAN single point with independent-particle optics (12 atoms, 256 k-points, 181 bands, k·p interpolation between the k-points): 3.4 min on 4 vCPUs (AMD EPYC)."]}}